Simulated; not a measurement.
{"formula": "Ta6Fe7", "space_group": "R-3m", "property": "orbital make-up of the electronic states", "method": {"name": "r²SCAN, with Löwdin's projections of the states", "program": "our DFT code", "known_error": "In our tests on 61 crystals, our DFT code and VASP agreed within 0.05 eV on a centre and 1 point on a share nine times in ten, but another choice of orbitals often changes a share by 10 to 60% of itself, and typically moves a centre by 0.1 eV, or by 0.3 for an early metal's d and 0.7 for a metal's p."}, "notes": ["Our DFT code projects the states on free atoms' orbitals, made orthogonal by Löwdin's method, and our own script averages over energy, so counts and shares are approximate.", "A shell's centre is the mean energy of the middle 80% of its filled states, over all its element's atoms, and its marks are the means around their 10% and 90% points. Its count includes its share of the bonds, so a formally empty shell has one too.", "Energies are from the Fermi level, and states are counted down to −12 eV, or −17 for Ta 5d. A shell may have gaps between its marks, so its centre is a mean and needn't be a level. Weight in a distant band can pull a mark far out, and the centre too.", "Densities of states are of both spins, and are converged to about 5%, except beside narrow peaks and in dips. Those at the Fermi level are averaged over about 0.1 eV, so beside a steep edge they take in its tail.", "The rest of the states lies in shells that aren't named, such as most elements' outer s, or in no orbital, as between the atoms. Most metals' empty p shells aren't projected on, so their neighbours' counts and shares take in part of that weight.", "These states are calculated without spin–orbit coupling, which would split Ta 5d.", "The remaining notes are on the crystal's structure and ground state.", "r²SCAN can give a metal moments that are too large, or that the real one lacks, and can choose the wrong order."], "values": {"filled_shells": {"Ta 5d": {"electrons_per_atom": 4.1, "centre_eV": -2.36, "lower_mark_eV": -4.7, "upper_mark_eV": -0.5}, "Fe 3d": {"electrons_per_atom": 6.7, "centre_eV": -2.62, "lower_mark_eV": -4.5, "upper_mark_eV": -1.0}}, "states_at_the_fermi_level_per_eV_per_atom": 0.78, "mean_states_per_eV_per_atom_in_ranges_from_the_fermi_level": {"−1.5 to 0 eV": 1.05, "−0.3 to 0 eV": 0.79, "0 to 0.3 eV": 0.74, "0 to 1.5 eV": 0.89}, "shares_at_the_fermi_level_percent": {"Ta 5d": 50, "Fe 3d": 40, "the rest": 10}, "states_at_the_fermi_level_per_eV_per_atom_of_its_element": {"Ta 5d": 0.84, "Fe 3d": 0.58}}, "structure": {"cell": {"a": 4.891, "c": 26.875}, "sites": [["Ta", "6c", 0, 0, 0.1678], ["Ta", "6c", 0, 0, 0.3482], ["Ta", "6c", 0, 0, 0.452], ["Fe", "3a", 0, 0, 0], ["Fe", "18h", 0.1674, 0.8326, 0.9254]], "relaxed_in": "r²SCAN", "starting_structure": "a calculated one from the Materials Project"}, "ground_state": {"method": "r²SCAN", "program": "our DFT code", "energy_above_hull_meV_per_atom": 0, "magnetic_order": "antiferromagnetic"}, "notes_on_the_results": {"notes": ["Within 1.5 eV of the Fermi level the density of states, per eV and atom and averaged over about 0.1 eV, is highest (1.87) at −1.45 eV. It stays above half of that from −2.58 to −0.93 eV. Within 1.5 eV of the Fermi level it is lowest (0.64) at −0.75 eV."]}, "run_times": {"this_property": ["Our DFT code, r²SCAN single point with density of states (26 atoms, 9×9×9 k-mesh, 16×16×16 k-mesh for the density of states, spin-polarised): 9.3 min on 16 vCPUs (AMD EPYC)."]}}